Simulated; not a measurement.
{"material": "amorphous Sn₀.₈Dy₀.₂O₁.₉ on GaN", "family": "amorphous insulators on GaN and silicon carbide", "design": {"channel": "GaN", "host": "Sn", "guest": "Dy", "share": 0.2, "nitrogen": 0}, "what": "one periodic stack of amorphous Sn₀.₈Dy₀.₂O₁.₉ and GaN(0001), with two interfaces", "formula": "Dy8Ga120Sn32H18N120O85", "method": "Quenched from the melt with the learned potential PET-MAD, and partly relaxed in r²SCAN (our DFT code) with the channel's inner planes held. The barriers use this stack's line-up, HSE06 edges for the channel, and dielectric-dependent PBE0 edges for the vibrating glass. The channel is two mirrored halves, whose backs are capped with hydrogen and face each other across a gap.", "check_against_measurements": {"summary": "Barriers for holes were compared with 18 photoemission values from three groups, mostly of simple oxides on GaN. A change of insulator within one group's values was 0.63 eV off, against 1.03 eV for predicting no change, but among the metal oxides alone it was hardly better than predicting no change. Barriers for electrons failed the same check (1.6 eV off, no better than no change), and oxynitrides, the interface's own dipole and the other properties are unchecked.", "properties": {"barrier for holes": {"bar": "missed, with an error in a change of 0.63 eV, where 0.5 was allowed and predicting no change gives 1.03", "least_change_taken_as_resolved": "0.65 eV"}}, "failed": {"barrier for electrons": "an error in a change of 1.63 eV, against a bar of 0.50 and 1.60 for predicting no change"}}, "known_limit": "Against 12 measured cases on GaN and SiC, ten of this method's conduction edges were within about 0.8 eV, as often high as low. MgO's was about 3 eV too low, and that of an oxide of Al and Ti 1.5 eV too high. So a change in the barrier for electrons between insulators was no better than predicting none. Where our DFT code holds a lanthanide's 4f shell in the core, it uses pslibrary's PAW files with an added f projector. That projector was set by agreement with VASP, so a repeat in VASP isn't wholly independent.", "caveats": ["The learned potential treated Dy as Y. DFT has Dy with its 4f shell in the core, so the edges leave out any 4f levels.", "By our own rule, a cell is partly crystallised if its cations' strongest Bragg peak is over half a perfect crystal's. Glassy ones have 0.15 to 0.4 of it, and some lie between.", "The hybrid's gaps of these glasses can miss those of real films by about 2 eV either way. Silica's is 9.9 eV against a measured 8.9 (Afanas'ev and Stesmans, 2000), and MgO's barriers on GaN are 2.3 eV for holes and 0.1 for electrons, against a measured 1.2 and 2.8 (Supardan and colleagues, 2019)."], "quench_ps": 13.8, "partly_crystallised": false, "strongest_bragg_peak_of_the_cations": 0.408, "barriers_ev": {"electrons": -0.884, "holes": 1.2}, "r2scan_gap_at_one_k_point_ev": 1.657, "largest_force_left_ev_angstrom": 0.134, "structure_from_learned_potential": {"lattice_angstrom": [[9.567, 5.524, 0.0], [-9.567, 5.524, 0.0], [0.0, 0.0, 47.009]], "sites_fractional": [["Ga", 0.0045, 0.5038, 0.5967], ["Ga", 0.1676, 0.8367, 0.5978], ["Ga", 0.9978, 0.9993, 0.5955], ["Ga", 0.1688, 0.3348, 0.5969], ["Ga", 0.3395, 0.6703, 0.5972], ["Ga", 0.3325, 0.1679, 0.5944], ["Ga", 0.5034, 0.5015, 0.5976], ["Ga", 0.6685, 0.8343, 0.5959], ["Ga", 0.5004, 0.0074, 0.5986], ["Ga", 0.6711, 0.3373, 0.596], ["Ga", 0.8364, 0.6691, 0.598], ["Ga", 0.8331, 0.1655, 0.596], ["N", 0.1722, 0.6702, 0.5837], ["N", 0.3333, 0.0011, 0.5828], ["N", 0.1649, 0.1683, 0.5825], ["N", 0.3361, 0.5005, 0.5835], ["N", 0.5024, 0.8395, 0.5841], ["N", 0.502, 0.3356, 0.5831], ["N", 0.669, 0.6675, 0.5832], ["N", 0.832, 0.0001, 0.5821], ["N", 0.6683, 0.1692, 0.5829], ["N", 0.839, 0.5045, 0.5827], ["N", 1.0, 0.8343, 0.5829], ["N", 0.0019, 0.3346, 0.5837], ["Ga", 0.1676, 0.6674, 0.5421], ["Ga", 0.3333, 0.9993, 0.5417], ["Ga", 0.1661, 0.167, 0.5413], ["Ga", 0.3339, 0.5, 0.542], ["Ga", 0.5001, 0.8346, 0.5422], ["Ga", 0.5007, 0.3342, 0.5416], ["Ga", 0.6674, 0.6666, 0.5419], ["Ga", 0.833, 0.9999, 0.5412], ["Ga", 0.6664, 0.1666, 0.5418], ["Ga", 0.8344, 0.501, 0.5417], ["Ga", 0.9998, 0.8329, 0.5418], ["Ga", 0.0003, 0.3336, 0.5419], ["N", 0.0, 0.5, 0.528], ["N", 0.1667, 0.8333, 0.528], ["N", 0.0, 0.0, 0.528], ["N", 0.1667, 0.3333, 0.528], ["N", 0.3333, 0.6667, 0.528], ["N", 0.3333, 0.1667, 0.528], ["N", 0.5, 0.5, 0.528], ["N", 0.6667, 0.8333, 0.528], ["N", 0.5, 0.0, 0.528], ["N", 0.6667, 0.3333, 0.528], ["N", 0.8333, 0.6667, 0.528], ["N", 0.8333, 0.1667, 0.528], ["Ga", 0.0, 0.5, 0.4864], ["Ga", 0.1667, 0.8333, 0.4864], ["Ga", 0.0, 0.0, 0.4864], ["Ga", 0.1667, 0.3333, 0.4864], ["Ga", 0.3333, 0.6667, 0.4864], ["Ga", 0.3333, 0.1667, 0.4864], ["Ga", 0.5, 0.5, 0.4864], ["Ga", 0.6667, 0.8333, 0.4864], ["Ga", 0.5, 0.0, 0.4864], ["Ga", 0.6667, 0.3333, 0.4864], ["Ga", 0.8333, 0.6667, 0.4864], ["Ga", 0.8333, 0.1667, 0.4864], ["N", 0.1667, 0.6667, 0.4727], ["N", 0.3333, 1.0, 0.4727], ["N", 0.1667, 0.1667, 0.4727], ["N", 0.3333, 0.5, 0.4727], ["N", 0.5, 0.8333, 0.4727], ["N", 0.5, 0.3333, 0.4727], ["N", 0.6667, 0.6667, 0.4727], ["N", 0.8333, 1.0, 0.4727], ["N", 0.6667, 0.1667, 0.4727], ["N", 0.8333, 0.5, 0.4727], ["N", 0.0, 0.8333, 0.4727], ["N", 1.0, 0.3333, 0.4727], ["Ga", 0.1667, 0.6667, 0.4311], ["Ga", 0.3333, 1.0, 0.4311], ["Ga", 0.1667, 0.1667, 0.4311], ["Ga", 0.3333, 0.5, 0.4311], ["Ga", 0.5, 0.8333, 0.4311], ["Ga", 0.5, 0.3333, 0.4311], ["Ga", 0.6667, 0.6667, 0.4311], ["Ga", 0.8333, 1.0, 0.4311], ["Ga", 0.6667, 0.1667, 0.4311], ["Ga", 0.8333, 0.5, 0.4311], ["Ga", 0.0, 0.8333, 0.4311], ["Ga", 1.0, 0.3333, 0.4311], ["N", 0.0, 0.5, 0.4175], ["N", 0.1667, 0.8333, 0.4175], ["N", 0.0, 0.0, 0.4175], ["N", 0.1667, 0.3333, 0.4175], ["N", 0.3333, 0.6667, 0.4175], ["N", 0.3333, 0.1667, 0.4175], ["N", 0.5, 0.5, 0.4175], ["N", 0.6667, 0.8333, 0.4175], ["N", 0.5, 0.0, 0.4175], ["N", 0.6667, 0.3333, 0.4175], ["N", 0.8333, 0.6667, 0.4175], ["N", 0.8333, 0.1667, 0.4175], ["Ga", 0.0, 0.5, 0.3759], ["Ga", 0.1667, 0.8333, 0.3759], ["Ga", 0.0, 0.0, 0.3759], ["Ga", 0.1667, 0.3333, 0.3759], ["Ga", 0.3333, 0.6667, 0.3759], ["Ga", 0.3333, 0.1667, 0.3759], ["Ga", 0.5, 0.5, 0.3759], ["Ga", 0.6667, 0.8333, 0.3759], ["Ga", 0.5, 0.0, 0.3759], ["Ga", 0.6667, 0.3333, 0.3759], ["Ga", 0.8333, 0.6667, 0.3759], ["Ga", 0.8333, 0.1667, 0.3759], ["N", 0.1667, 0.6667, 0.3622], ["N", 0.3333, 1.0, 0.3622], ["N", 0.1667, 0.1667, 0.3622], ["N", 0.3333, 0.5, 0.3622], ["N", 0.5, 0.8333, 0.3622], ["N", 0.5, 0.3333, 0.3622], ["N", 0.6667, 0.6667, 0.3622], ["N", 0.8333, 1.0, 0.3622], ["N", 0.6667, 0.1667, 0.3622], ["N", 0.8333, 0.5, 0.3622], ["N", 0.0, 0.8333, 0.3622], ["N", 1.0, 0.3333, 0.3622], ["H", 0.3333, 1.0, 0.3405], ["H", 0.1667, 0.1667, 0.3405], ["H", 0.3333, 0.5, 0.3405], ["H", 0.5, 0.8333, 0.3405], ["H", 0.6667, 0.6667, 0.3405], ["H", 0.6667, 0.1667, 0.3405], ["H", 0.8333, 0.5, 0.3405], ["H", 0.0, 0.8333, 0.3405], ["H", 1.0, 0.3333, 0.3405], ["Ga", 0.9956, 0.4952, 0.0001], ["Ga", 0.1668, 0.8339, 0.9977], ["Ga", 0.9948, 0.9916, 0.9967], ["Ga", 0.1658, 0.3262, 0.9996], ["Ga", 0.325, 0.6583, 0.9996], ["Ga", 0.3341, 0.1631, 0.0005], ["Ga", 0.4999, 0.4999, 0.0004], ["Ga", 0.6622, 0.8277, 0.0031], ["Ga", 0.499, 0.9941, 0.0011], ["Ga", 0.666, 0.3252, 0.0015], ["Ga", 0.8304, 0.6593, 0.9996], ["Ga", 0.8322, 0.1593, 0.9995], ["N", 0.162, 0.6644, 0.0128], ["N", 0.3334, 0.9975, 0.0139], ["N", 0.163, 0.1582, 0.0124], ["N", 0.3296, 0.4948, 0.014], ["N", 0.4915, 0.8244, 0.0143], ["N", 0.5006, 0.332, 0.0134], ["N", 0.6657, 0.6622, 0.0146], ["N", 0.8331, 0.9952, 0.0139], ["N", 0.6666, 0.159, 0.0145], ["N", 0.8312, 0.4935, 0.0145], ["N", 0.9981, 0.8291, 0.0124], ["N", 0.9989, 0.3283, 0.0128], ["Ga", 0.1662, 0.6671, 0.0545], ["Ga", 0.333, 0.9993, 0.0551], ["Ga", 0.1655, 0.165, 0.0544], ["Ga", 0.3328, 0.4996, 0.0551], ["Ga", 0.4983, 0.832, 0.0555], ["Ga", 0.5002, 0.3334, 0.0551], ["Ga", 0.6669, 0.6656, 0.0555], ["Ga", 0.8346, 0.0, 0.055], ["Ga", 0.6671, 0.1655, 0.0555], ["Ga", 0.8335, 0.4997, 0.0554], ["Ga", 0.0001, 0.8333, 0.054], ["Ga", 0.9999, 0.3327, 0.0547], ["N", 0.0, 0.5, 0.0689], ["N", 0.1667, 0.8333, 0.0689], ["N", 0.0, 0.0, 0.0689], ["N", 0.1667, 0.3333, 0.0689], ["N", 0.3333, 0.6667, 0.0689], ["N", 0.3333, 0.1667, 0.0689], ["N", 0.5, 0.5, 0.0689], ["N", 0.6667, 0.8333, 0.0689], ["N", 0.5, 0.0, 0.0689], ["N", 0.6667, 0.3333, 0.0689], ["N", 0.8333, 0.6667, 0.0689], ["N", 0.8333, 0.1667, 0.0689], ["Ga", 0.0, 0.5, 0.1105], ["Ga", 0.1667, 0.8333, 0.1105], ["Ga", 0.0, 0.0, 0.1105], ["Ga", 0.1667, 0.3333, 0.1105], ["Ga", 0.3333, 0.6667, 0.1105], ["Ga", 0.3333, 0.1667, 0.1105], ["Ga", 0.5, 0.5, 0.1105], ["Ga", 0.6667, 0.8333, 0.1105], ["Ga", 0.5, 0.0, 0.1105], ["Ga", 0.6667, 0.3333, 0.1105], ["Ga", 0.8333, 0.6667, 0.1105], ["Ga", 0.8333, 0.1667, 0.1105], ["N", 0.1667, 0.6667, 0.1241], ["N", 0.3333, 1.0, 0.1241], ["N", 0.1667, 0.1667, 0.1241], ["N", 0.3333, 0.5, 0.1241], ["N", 0.5, 0.8333, 0.1241], ["N", 0.5, 0.3333, 0.1241], ["N", 0.6667, 0.6667, 0.1241], ["N", 0.8333, 1.0, 0.1241], ["N", 0.6667, 0.1667, 0.1241], ["N", 0.8333, 0.5, 0.1241], ["N", 0.0, 0.8333, 0.1241], ["N", 1.0, 0.3333, 0.1241], ["Ga", 0.1667, 0.6667, 0.1657], ["Ga", 0.3333, 1.0, 0.1657], ["Ga", 0.1667, 0.1667, 0.1657], ["Ga", 0.3333, 0.5, 0.1657], ["Ga", 0.5, 0.8333, 0.1657], ["Ga", 0.5, 0.3333, 0.1657], ["Ga", 0.6667, 0.6667, 0.1657], ["Ga", 0.8333, 1.0, 0.1657], ["Ga", 0.6667, 0.1667, 0.1657], ["Ga", 0.8333, 0.5, 0.1657], ["Ga", 0.0, 0.8333, 0.1657], ["Ga", 1.0, 0.3333, 0.1657], ["N", 0.0, 0.5, 0.1794], ["N", 0.1667, 0.8333, 0.1794], ["N", 0.0, 0.0, 0.1794], ["N", 0.1667, 0.3333, 0.1794], ["N", 0.3333, 0.6667, 0.1794], ["N", 0.3333, 0.1667, 0.1794], ["N", 0.5, 0.5, 0.1794], ["N", 0.6667, 0.8333, 0.1794], ["N", 0.5, 0.0, 0.1794], ["N", 0.6667, 0.3333, 0.1794], ["N", 0.8333, 0.6667, 0.1794], ["N", 0.8333, 0.1667, 0.1794], ["Ga", 0.0, 0.5, 0.221], ["Ga", 0.1667, 0.8333, 0.221], ["Ga", 0.0, 0.0, 0.221], ["Ga", 0.1667, 0.3333, 0.221], ["Ga", 0.3333, 0.6667, 0.221], ["Ga", 0.3333, 0.1667, 0.221], ["Ga", 0.5, 0.5, 0.221], ["Ga", 0.6667, 0.8333, 0.221], ["Ga", 0.5, 0.0, 0.221], ["Ga", 0.6667, 0.3333, 0.221], ["Ga", 0.8333, 0.6667, 0.221], ["Ga", 0.8333, 0.1667, 0.221], ["N", 0.1667, 0.6667, 0.2346], ["N", 0.3333, 1.0, 0.2346], ["N", 0.1667, 0.1667, 0.2346], ["N", 0.3333, 0.5, 0.2346], ["N", 0.5, 0.8333, 0.2346], ["N", 0.5, 0.3333, 0.2346], ["N", 0.6667, 0.6667, 0.2346], ["N", 0.8333, 1.0, 0.2346], ["N", 0.6667, 0.1667, 0.2346], ["N", 0.8333, 0.5, 0.2346], ["N", 0.0, 0.8333, 0.2346], ["N", 1.0, 0.3333, 0.2346], ["H", 0.3333, 1.0, 0.2563], ["H", 0.1667, 0.1667, 0.2563], ["H", 0.3333, 0.5, 0.2563], ["H", 0.5, 0.8333, 0.2563], ["H", 0.6667, 0.6667, 0.2563], ["H", 0.6667, 0.1667, 0.2563], ["H", 0.8333, 0.5, 0.2563], ["H", 0.0, 0.8333, 0.2563], ["H", 1.0, 0.3333, 0.2563], ["Sn", 0.3868, 0.3382, 0.9368], ["Dy", 0.5418, 0.2613, 0.8788], ["O", 0.1118, 0.4554, 0.799], ["O", 0.5739, 0.114, 0.7445], ["O", 0.9047, 0.0687, 0.8279], ["O", 0.4253, 0.8175, 0.7286], ["O", 0.1718, 0.4823, 0.8512], ["O", 0.204, 0.9699, 0.8086], ["O", 0.6411, 0.8212, 0.9646], ["O", 0.9609, 0.9246, 0.7632], ["Sn", 0.699, 0.5979, 0.8905], ["Sn", 0.8007, 0.9355, 0.9388], ["O", 0.3351, 0.1981, 0.7665], ["O", 0.1714, 0.3227, 0.9599], ["O", 0.1525, 0.705, 0.7936], ["O", 0.0318, 0.3683, 0.6843], ["O", 0.4307, 0.4919, 0.7547], ["O", 0.7048, 0.7484, 0.9147], ["O", 0.6898, 0.3568, 0.6344], ["Sn", 0.7371, 0.0958, 0.8379], ["O", 0.0656, 0.8185, 0.6947], ["Dy", 0.9707, 0.2416, 0.7235], ["O", 0.1843, 0.8627, 0.9593], ["O", 0.0209, 0.2001, 0.7814], ["O", 0.2555, 0.2937, 0.8096], ["O", 0.6263, 0.8629, 0.6867], ["Sn", 0.0168, 0.69, 0.6608], ["O", 0.4069, 0.0017, 0.6976], ["O", 0.5164, 0.1404, 0.9168], ["Sn", 0.6942, 0.2623, 0.7748], ["Sn", 0.8092, 0.4791, 0.9396], ["O", 0.8422, 0.6612, 0.6372], ["O", 0.0226, 0.5103, 0.6364], ["O", 0.8997, 0.287, 0.8505], ["O", 0.823, 0.1296, 0.96], ["O", 0.9865, 0.4814, 0.9601], ["Dy", 0.8273, 0.3208, 0.665], ["O", 0.3551, 0.1562, 0.8505], ["O", 0.3584, 0.6509, 0.636], ["O", 0.7376, 0.4297, 0.8595], ["Sn", 0.9246, 0.4493, 0.8782], ["O", 0.756, 0.6934, 0.8526], ["O", 0.3531, 0.5471, 0.6858], ["O", 0.6746, 0.8321, 0.6355], ["O", 0.6414, 0.6156, 0.6885], ["Sn", 0.4686, 0.8806, 0.8747], ["O", 0.481, 0.5066, 0.9614], ["O", 0.3011, 0.8067, 0.845], ["Sn", 0.2326, 0.3103, 0.7655], ["O", 0.1579, 0.2673, 0.8646], ["O", 0.69, 0.813, 0.7881], ["O", 0.9559, 0.7648, 0.8146], ["Sn", 0.4075, 0.106, 0.6619], ["O", 0.3432, 0.8681, 0.9062], ["O", 0.5966, 0.425, 0.9177], ["O", 0.439, 0.6928, 0.8867], ["O", 0.0841, 0.9135, 0.8732], ["Sn", 0.8473, 0.0099, 0.7815], ["Sn", 0.0694, 0.8318, 0.7768], ["Dy", 0.4869, 0.6871, 0.9332], ["O", 0.6894, 0.3058, 0.963], ["O", 0.1871, 0.6809, 0.6787], ["Dy", 0.668, 0.5764, 0.7581], ["O", 0.8751, 0.5906, 0.9029], ["O", 0.1742, 0.3359, 0.6376], ["O", 0.5857, 0.0873, 0.8632], ["Sn", 0.7917, 0.0018, 0.6616], ["O", 0.3112, 0.17, 0.6334], ["O", 0.157, 0.8446, 0.636], ["Sn", 0.1415, 0.1559, 0.6569], ["O", 0.4158, 0.6117, 0.8282], ["O", 0.8699, 0.3387, 0.7492], ["O", 0.6167, 0.883, 0.8453], ["O", 0.1497, 0.4193, 0.747], ["O", 0.318, 0.4575, 0.9149], ["O", 0.8258, 0.1585, 0.6352], ["Sn", 0.5298, 0.6742, 0.6631], ["Sn", 0.3466, 0.9945, 0.9376], ["O", 0.8529, 0.5201, 0.6809], ["Sn", 0.6773, 0.1436, 0.9367], ["Dy", 0.049, 0.979, 0.7191], ["Sn", 0.0144, 0.5211, 0.7669], ["O", 0.5023, 0.0383, 0.6368], ["O", 0.921, 0.6476, 0.7597], ["Sn", 0.6255, 0.7164, 0.8251], ["O", 0.2487, 0.1162, 0.6861], ["O", 0.3006, 0.6356, 0.9598], ["Sn", 0.1222, 0.8221, 0.8412], ["O", 0.7322, 0.1134, 0.7955], ["O", 0.5538, 0.2168, 0.8071], ["Sn", 0.8138, 0.5614, 0.8252], ["O", 0.3092, 0.1802, 0.9076], ["O", 0.681, 0.9852, 0.9138], ["O", 0.8086, 0.6263, 0.962], ["O", 0.5478, 0.2889, 0.6826], ["Sn", 0.0647, 0.2822, 0.825], ["O", 0.7519, 0.1327, 0.6918], ["O", 0.3562, 0.1733, 0.9611], ["O", 0.5011, 0.4656, 0.87], ["Sn", 0.3592, 0.1751, 0.8076], ["Sn", 0.6087, 0.9864, 0.7193], ["Sn", 0.3354, 0.4921, 0.871], ["Sn", 0.6715, 0.4906, 0.6624], ["Sn", 0.2376, 0.815, 0.7134], ["O", 0.9808, 0.0148, 0.6341], ["Sn", 0.2411, 0.6292, 0.821], ["O", 0.6237, 0.3728, 0.7509], ["O", 0.1462, 0.1957, 0.7299], ["O", 0.8426, 0.4365, 0.7983], ["Sn", 0.1891, 0.1151, 0.8739], ["O", 0.7897, 0.0219, 0.7403], ["O", 0.9743, 0.9775, 0.9573], ["Dy", 0.4455, 0.198, 0.7273], ["O", 0.6522, 0.5602, 0.8044], ["O", 0.9685, 0.0738, 0.6856], ["O", 0.5052, 0.9988, 0.9618], ["O", 0.0056, 0.609, 0.8483], ["Dy", 0.335, 0.5914, 0.7302], ["O", 0.0907, 0.4956, 0.9024], ["O", 0.7934, 0.3212, 0.911], ["O", 0.2041, 0.9304, 0.7434], ["Sn", 0.1876, 0.5129, 0.6608], ["O", 0.1576, 0.6403, 0.7368], ["O", 0.5299, 0.5183, 0.6369], ["Sn", 0.1435, 0.4664, 0.9398]]}, "structure_after_r2scan": {"lattice_angstrom": [[9.567, 5.524, 0.0], [-9.567, 5.524, 0.0], [0.0, 0.0, 47.009]], "sites_fractional": [["Ga", 0.0058, 0.5064, 0.5969], ["Ga", 0.1684, 0.8382, 0.598], ["Ga", 0.9985, 0.0014, 0.5956], ["Ga", 0.1699, 0.3373, 0.5969], ["Ga", 0.3404, 0.6725, 0.5972], ["Ga", 0.3332, 0.1697, 0.5944], ["Ga", 0.5044, 0.5037, 0.5977], ["Ga", 0.6695, 0.8365, 0.5958], ["Ga", 0.5009, 0.0095, 0.5986], ["Ga", 0.6719, 0.3395, 0.5961], ["Ga", 0.8377, 0.6712, 0.598], ["Ga", 0.8336, 0.1677, 0.5958], ["N", 0.1732, 0.6722, 0.5838], ["N", 0.3337, 0.0028, 0.583], ["N", 0.1657, 0.1704, 0.5827], ["N", 0.3373, 0.5029, 0.5837], ["N", 0.5035, 0.8416, 0.5842], ["N", 0.5029, 0.3376, 0.5833], ["N", 0.6702, 0.6696, 0.5834], ["N", 0.8332, 0.0022, 0.5822], ["N", 0.6687, 0.1712, 0.583], ["N", 0.8401, 0.5065, 0.583], ["N", 0.0012, 0.8366, 0.5832], ["N", 0.0029, 0.337, 0.5839], ["Ga", 0.1677, 0.6678, 0.5421], ["Ga", 0.3333, 0.9995, 0.5417], ["Ga", 0.1662, 0.1672, 0.5413], ["Ga", 0.3341, 0.5003, 0.5419], ["Ga", 0.5003, 0.835, 0.5422], ["Ga", 0.5009, 0.3345, 0.5416], ["Ga", 0.6676, 0.6669, 0.5419], ["Ga", 0.8332, 0.0002, 0.5411], ["Ga", 0.6663, 0.1668, 0.5418], ["Ga", 0.8346, 0.5013, 0.5418], ["Ga", 0.0, 0.8332, 0.5419], ["Ga", 0.0005, 0.3341, 0.5419], ["N", 0.0, 0.5, 0.528], ["N", 0.1667, 0.8333, 0.528], ["N", 0.0, 0.0, 0.528], ["N", 0.1667, 0.3333, 0.528], ["N", 0.3333, 0.6667, 0.528], ["N", 0.3333, 0.1667, 0.528], ["N", 0.5, 0.5, 0.528], ["N", 0.6667, 0.8333, 0.528], ["N", 0.5, 0.0, 0.528], ["N", 0.6667, 0.3333, 0.528], ["N", 0.8333, 0.6667, 0.528], ["N", 0.8333, 0.1667, 0.528], ["Ga", 0.0, 0.5, 0.4864], ["Ga", 0.1667, 0.8333, 0.4864], ["Ga", 0.0, 0.0, 0.4864], ["Ga", 0.1667, 0.3333, 0.4864], ["Ga", 0.3333, 0.6667, 0.4864], ["Ga", 0.3333, 0.1667, 0.4864], ["Ga", 0.5, 0.5, 0.4864], ["Ga", 0.6667, 0.8333, 0.4864], ["Ga", 0.5, 0.0, 0.4864], ["Ga", 0.6667, 0.3333, 0.4864], ["Ga", 0.8333, 0.6667, 0.4864], ["Ga", 0.8333, 0.1667, 0.4864], ["N", 0.1667, 0.6667, 0.4727], ["N", 0.3333, 1.0, 0.4727], ["N", 0.1667, 0.1667, 0.4727], ["N", 0.3333, 0.5, 0.4727], ["N", 0.5, 0.8333, 0.4727], ["N", 0.5, 0.3333, 0.4727], ["N", 0.6667, 0.6667, 0.4727], ["N", 0.8333, 1.0, 0.4727], ["N", 0.6667, 0.1667, 0.4727], ["N", 0.8333, 0.5, 0.4727], ["N", 0.0, 0.8333, 0.4727], ["N", 1.0, 0.3333, 0.4727], ["Ga", 0.1667, 0.6667, 0.4311], ["Ga", 0.3333, 1.0, 0.4311], ["Ga", 0.1667, 0.1667, 0.4311], ["Ga", 0.3333, 0.5, 0.4311], ["Ga", 0.5, 0.8333, 0.4311], ["Ga", 0.5, 0.3333, 0.4311], ["Ga", 0.6667, 0.6667, 0.4311], ["Ga", 0.8333, 1.0, 0.4311], ["Ga", 0.6667, 0.1667, 0.4311], ["Ga", 0.8333, 0.5, 0.4311], ["Ga", 0.0, 0.8333, 0.4311], ["Ga", 1.0, 0.3333, 0.4311], ["N", 0.0, 0.5, 0.4175], ["N", 0.1667, 0.8333, 0.4175], ["N", 0.0, 0.0, 0.4175], ["N", 0.1667, 0.3333, 0.4175], ["N", 0.3333, 0.6667, 0.4175], ["N", 0.3333, 0.1667, 0.4175], ["N", 0.5, 0.5, 0.4175], ["N", 0.6667, 0.8333, 0.4175], ["N", 0.5, 0.0, 0.4175], ["N", 0.6667, 0.3333, 0.4175], ["N", 0.8333, 0.6667, 0.4175], ["N", 0.8333, 0.1667, 0.4175], ["Ga", 0.0, 0.5, 0.3759], ["Ga", 0.1667, 0.8333, 0.3759], ["Ga", 0.0, 0.0, 0.3759], ["Ga", 0.1667, 0.3333, 0.3759], ["Ga", 0.3333, 0.6667, 0.3759], ["Ga", 0.3333, 0.1667, 0.3759], ["Ga", 0.5, 0.5, 0.3759], ["Ga", 0.6667, 0.8333, 0.3759], ["Ga", 0.5, 0.0, 0.3759], ["Ga", 0.6667, 0.3333, 0.3759], ["Ga", 0.8333, 0.6667, 0.3759], ["Ga", 0.8333, 0.1667, 0.3759], ["N", 0.1667, 0.6667, 0.3622], ["N", 0.3333, 1.0, 0.3622], ["N", 0.1667, 0.1667, 0.3622], ["N", 0.3333, 0.5, 0.3622], ["N", 0.5, 0.8333, 0.3622], ["N", 0.5, 0.3333, 0.3622], ["N", 0.6667, 0.6667, 0.3622], ["N", 0.8333, 1.0, 0.3622], ["N", 0.6667, 0.1667, 0.3622], ["N", 0.8333, 0.5, 0.3622], ["N", 0.0, 0.8333, 0.3622], ["N", 1.0, 0.3333, 0.3622], ["H", 0.3333, 1.0, 0.3405], ["H", 0.1667, 0.1667, 0.3405], ["H", 0.3333, 0.5, 0.3405], ["H", 0.5, 0.8333, 0.3405], ["H", 0.6667, 0.6667, 0.3405], ["H", 0.6667, 0.1667, 0.3405], ["H", 0.8333, 0.5, 0.3405], ["H", 0.0, 0.8333, 0.3405], ["H", 1.0, 0.3333, 0.3405], ["Ga", 0.9948, 0.496, 0.0001], ["Ga", 0.1665, 0.8339, 0.9981], ["Ga", 0.994, 0.9923, 0.9971], ["Ga", 0.1652, 0.3272, 0.9994], ["Ga", 0.3241, 0.6583, 0.0002], ["Ga", 0.3337, 0.1639, 0.9997], ["Ga", 0.4993, 0.5011, 0.0002], ["Ga", 0.661, 0.8282, 0.0029], ["Ga", 0.5002, 0.9958, 0.0021], ["Ga", 0.6655, 0.3258, 0.0016], ["Ga", 0.8301, 0.6606, 0.9999], ["Ga", 0.832, 0.1602, 0.9995], ["N", 0.1609, 0.6645, 0.013], ["N", 0.3332, 0.9987, 0.0137], ["N", 0.1631, 0.1594, 0.0121], ["N", 0.3289, 0.495, 0.014], ["N", 0.4909, 0.8248, 0.0144], ["N", 0.5, 0.3324, 0.0131], ["N", 0.6655, 0.6636, 0.0144], ["N", 0.8321, 0.9958, 0.0138], ["N", 0.6679, 0.1611, 0.0147], ["N", 0.8306, 0.4942, 0.0144], ["N", 0.9984, 0.83, 0.0124], ["N", 0.9985, 0.3293, 0.0126], ["Ga", 0.1659, 0.667, 0.0547], ["Ga", 0.3328, 0.9997, 0.0551], ["Ga", 0.1657, 0.1653, 0.0544], ["Ga", 0.3327, 0.4994, 0.0552], ["Ga", 0.4982, 0.8318, 0.0557], ["Ga", 0.4999, 0.3335, 0.055], ["Ga", 0.6667, 0.6658, 0.0555], ["Ga", 0.8343, 0.0001, 0.0551], ["Ga", 0.6675, 0.1661, 0.0557], ["Ga", 0.8335, 0.4997, 0.0554], ["Ga", 0.0001, 0.8334, 0.0542], ["Ga", 0.9999, 0.3329, 0.0547], ["N", 0.0, 0.5, 0.0689], ["N", 0.1667, 0.8333, 0.0689], ["N", 0.0, 0.0, 0.0689], ["N", 0.1667, 0.3333, 0.0689], ["N", 0.3333, 0.6667, 0.0689], ["N", 0.3333, 0.1667, 0.0689], ["N", 0.5, 0.5, 0.0689], ["N", 0.6667, 0.8333, 0.0689], ["N", 0.5, 0.0, 0.0689], ["N", 0.6667, 0.3333, 0.0689], ["N", 0.8333, 0.6667, 0.0689], ["N", 0.8333, 0.1667, 0.0689], ["Ga", 0.0, 0.5, 0.1105], ["Ga", 0.1667, 0.8333, 0.1105], ["Ga", 0.0, 0.0, 0.1105], ["Ga", 0.1667, 0.3333, 0.1105], ["Ga", 0.3333, 0.6667, 0.1105], ["Ga", 0.3333, 0.1667, 0.1105], ["Ga", 0.5, 0.5, 0.1105], ["Ga", 0.6667, 0.8333, 0.1105], ["Ga", 0.5, 0.0, 0.1105], ["Ga", 0.6667, 0.3333, 0.1105], ["Ga", 0.8333, 0.6667, 0.1105], ["Ga", 0.8333, 0.1667, 0.1105], ["N", 0.1667, 0.6667, 0.1241], ["N", 0.3333, 1.0, 0.1241], ["N", 0.1667, 0.1667, 0.1241], ["N", 0.3333, 0.5, 0.1241], ["N", 0.5, 0.8333, 0.1241], ["N", 0.5, 0.3333, 0.1241], ["N", 0.6667, 0.6667, 0.1241], ["N", 0.8333, 1.0, 0.1241], ["N", 0.6667, 0.1667, 0.1241], ["N", 0.8333, 0.5, 0.1241], ["N", 0.0, 0.8333, 0.1241], ["N", 1.0, 0.3333, 0.1241], ["Ga", 0.1667, 0.6667, 0.1657], ["Ga", 0.3333, 1.0, 0.1657], ["Ga", 0.1667, 0.1667, 0.1657], ["Ga", 0.3333, 0.5, 0.1657], ["Ga", 0.5, 0.8333, 0.1657], ["Ga", 0.5, 0.3333, 0.1657], ["Ga", 0.6667, 0.6667, 0.1657], ["Ga", 0.8333, 1.0, 0.1657], ["Ga", 0.6667, 0.1667, 0.1657], ["Ga", 0.8333, 0.5, 0.1657], ["Ga", 0.0, 0.8333, 0.1657], ["Ga", 1.0, 0.3333, 0.1657], ["N", 0.0, 0.5, 0.1794], ["N", 0.1667, 0.8333, 0.1794], ["N", 0.0, 0.0, 0.1794], ["N", 0.1667, 0.3333, 0.1794], ["N", 0.3333, 0.6667, 0.1794], ["N", 0.3333, 0.1667, 0.1794], ["N", 0.5, 0.5, 0.1794], ["N", 0.6667, 0.8333, 0.1794], ["N", 0.5, 0.0, 0.1794], ["N", 0.6667, 0.3333, 0.1794], ["N", 0.8333, 0.6667, 0.1794], ["N", 0.8333, 0.1667, 0.1794], ["Ga", 0.0, 0.5, 0.221], ["Ga", 0.1667, 0.8333, 0.221], ["Ga", 0.0, 0.0, 0.221], ["Ga", 0.1667, 0.3333, 0.221], ["Ga", 0.3333, 0.6667, 0.221], ["Ga", 0.3333, 0.1667, 0.221], ["Ga", 0.5, 0.5, 0.221], ["Ga", 0.6667, 0.8333, 0.221], ["Ga", 0.5, 0.0, 0.221], ["Ga", 0.6667, 0.3333, 0.221], ["Ga", 0.8333, 0.6667, 0.221], ["Ga", 0.8333, 0.1667, 0.221], ["N", 0.1667, 0.6667, 0.2346], ["N", 0.3333, 1.0, 0.2346], ["N", 0.1667, 0.1667, 0.2346], ["N", 0.3333, 0.5, 0.2346], ["N", 0.5, 0.8333, 0.2346], ["N", 0.5, 0.3333, 0.2346], ["N", 0.6667, 0.6667, 0.2346], ["N", 0.8333, 1.0, 0.2346], ["N", 0.6667, 0.1667, 0.2346], ["N", 0.8333, 0.5, 0.2346], ["N", 0.0, 0.8333, 0.2346], ["N", 1.0, 0.3333, 0.2346], ["H", 0.3333, 1.0, 0.2563], ["H", 0.1667, 0.1667, 0.2563], ["H", 0.3333, 0.5, 0.2563], ["H", 0.5, 0.8333, 0.2563], ["H", 0.6667, 0.6667, 0.2563], ["H", 0.6667, 0.1667, 0.2563], ["H", 0.8333, 0.5, 0.2563], ["H", 0.0, 0.8333, 0.2563], ["H", 1.0, 0.3333, 0.2563], ["Sn", 0.3893, 0.3446, 0.9369], ["Dy", 0.5481, 0.2704, 0.8791], ["O", 0.1266, 0.4819, 0.7982], ["O", 0.581, 0.1268, 0.7442], ["O", 0.9173, 0.0867, 0.8271], ["O", 0.4338, 0.8322, 0.729], ["O", 0.1903, 0.4979, 0.8499], ["O", 0.2103, 0.9934, 0.8088], ["O", 0.6383, 0.8251, 0.9644], ["O", 0.9733, 0.9456, 0.7635], ["Sn", 0.6992, 0.6055, 0.8912], ["Sn", 0.7997, 0.9375, 0.9391], ["O", 0.3419, 0.2162, 0.766], ["O", 0.1694, 0.3243, 0.9595], ["O", 0.1731, 0.7413, 0.7998], ["O", 0.0356, 0.3747, 0.684], ["O", 0.4382, 0.5082, 0.7549], ["O", 0.7043, 0.7548, 0.9152], ["O", 0.6903, 0.3602, 0.6347], ["Sn", 0.749, 0.1114, 0.8378], ["O", 0.0699, 0.8247, 0.6955], ["Dy", 0.9751, 0.2514, 0.7231], ["O", 0.186, 0.8573, 0.9593], ["O", 0.0274, 0.2217, 0.7809], ["O", 0.2626, 0.3125, 0.8088], ["O", 0.6319, 0.871, 0.6869], ["Sn", 0.0205, 0.6949, 0.6616], ["O", 0.4124, 0.0113, 0.6976], ["O", 0.5091, 0.1298, 0.9154], ["Sn", 0.7011, 0.2755, 0.7743], ["Sn", 0.8068, 0.4825, 0.9398], ["O", 0.8454, 0.6654, 0.6375], ["O", 0.0274, 0.517, 0.6369], ["O", 0.9112, 0.3035, 0.8498], ["O", 0.8225, 0.1316, 0.9597], ["O", 0.9843, 0.4828, 0.9597], ["Dy", 0.8327, 0.3281, 0.6645], ["O", 0.3697, 0.1784, 0.8492], ["O", 0.3606, 0.6573, 0.6364], ["O", 0.7426, 0.4362, 0.8588], ["Sn", 0.9262, 0.4597, 0.8785], ["O", 0.7639, 0.7033, 0.8536], ["O", 0.3584, 0.5548, 0.6862], ["O", 0.6775, 0.8381, 0.6356], ["O", 0.6453, 0.6234, 0.6883], ["Sn", 0.4927, 0.8916, 0.8763], ["O", 0.4814, 0.5113, 0.9615], ["O", 0.3201, 0.8191, 0.8482], ["Sn", 0.2378, 0.3255, 0.7647], ["O", 0.1614, 0.2745, 0.8641], ["O", 0.705, 0.8308, 0.7885], ["O", 0.9643, 0.7806, 0.8151], ["Sn", 0.4125, 0.1149, 0.6619], ["O", 0.3815, 0.8496, 0.9128], ["O", 0.6005, 0.4302, 0.9181], ["O", 0.4614, 0.6976, 0.8838], ["O", 0.1156, 0.9253, 0.8729], ["Sn", 0.8572, 0.0276, 0.7814], ["Sn", 0.0793, 0.8518, 0.7774], ["Dy", 0.4793, 0.706, 0.932], ["O", 0.6871, 0.3076, 0.9627], ["O", 0.1875, 0.6816, 0.6813], ["Dy", 0.6688, 0.5854, 0.7584], ["O", 0.8757, 0.5962, 0.9034], ["O", 0.1778, 0.3416, 0.6379], ["O", 0.5958, 0.0977, 0.8632], ["Sn", 0.7962, 0.0083, 0.6614], ["O", 0.3122, 0.1733, 0.6335], ["O", 0.1598, 0.8452, 0.6365], ["Sn", 0.145, 0.162, 0.6568], ["O", 0.4346, 0.6301, 0.8241], ["O", 0.8766, 0.3529, 0.7489], ["O", 0.6387, 0.8997, 0.8461], ["O", 0.1551, 0.4328, 0.7453], ["O", 0.3224, 0.4698, 0.9153], ["O", 0.8272, 0.1632, 0.6351], ["Sn", 0.5335, 0.681, 0.6629], ["Sn", 0.352, 0.9857, 0.9387], ["O", 0.8555, 0.526, 0.6813], ["Sn", 0.6786, 0.1487, 0.9363], ["Dy", 0.0549, 0.9906, 0.7189], ["Sn", 0.0194, 0.5327, 0.7672], ["O", 0.5017, 0.0412, 0.6369], ["O", 0.9363, 0.6655, 0.7604], ["Sn", 0.6421, 0.7337, 0.8253], ["O", 0.2507, 0.1219, 0.6863], ["O", 0.2966, 0.637, 0.9604], ["Sn", 0.1396, 0.8301, 0.8391], ["O", 0.7388, 0.1275, 0.7955], ["O", 0.5618, 0.234, 0.806], ["Sn", 0.8249, 0.5763, 0.8258], ["O", 0.3218, 0.2041, 0.905], ["O", 0.6854, 0.9918, 0.9128], ["O", 0.812, 0.6318, 0.9621], ["O", 0.5483, 0.298, 0.6828], ["Sn", 0.0754, 0.3015, 0.8244], ["O", 0.7573, 0.1421, 0.6916], ["O", 0.3543, 0.1726, 0.96], ["O", 0.508, 0.4717, 0.8698], ["Sn", 0.3688, 0.1951, 0.8068], ["Sn", 0.6152, 0.9987, 0.719], ["Sn", 0.3416, 0.4949, 0.8718], ["Sn", 0.6754, 0.4978, 0.6622], ["Sn", 0.2441, 0.8269, 0.7142], ["O", 0.9834, 0.0198, 0.6344], ["Sn", 0.2662, 0.6505, 0.8208], ["O", 0.6284, 0.3844, 0.7504], ["O", 0.1521, 0.2079, 0.7295], ["O", 0.8513, 0.4513, 0.798], ["Sn", 0.2001, 0.1258, 0.872], ["O", 0.7949, 0.0344, 0.7405], ["O", 0.9714, 0.9767, 0.9578], ["Dy", 0.4482, 0.206, 0.7271], ["O", 0.6643, 0.5755, 0.8046], ["O", 0.972, 0.082, 0.6857], ["O", 0.5127, 0.0065, 0.9629], ["O", 0.0109, 0.6209, 0.8496], ["Dy", 0.3436, 0.6065, 0.7302], ["O", 0.0907, 0.4931, 0.9018], ["O", 0.7902, 0.3243, 0.9104], ["O", 0.2138, 0.9481, 0.7434], ["Sn", 0.1926, 0.5196, 0.6611], ["O", 0.1783, 0.6676, 0.7423], ["O", 0.5322, 0.5237, 0.6371], ["Sn", 0.143, 0.4697, 0.9399]]}, "definitions": "The barrier for holes is the channel's valence edge less the insulator's, and that for electrons is the insulator's conduction edge less the channel's. By our own rule, the glass's valence edge passes over one filled level for every 20 anions, which in oxides usually puts it 0.2 to 0.7 eV under the highest, and with nitrogen can put it further. Its conduction edge passes over up to as many empty levels that are spread over fewer than ten atoms.", "run_times": ["r²SCAN and HSE06 on the channel's crystal in our DFT code (4 atoms): 11 s on 16 vCPUs (Intel Xeon).", "melt, quench and vibrations of the glass with PET-MAD, 6 runs (116 atoms): 2,142 to 3,039 s each on 4 vCPUs (AMD EPYC).", "r²SCAN relaxation of the glass in our DFT code, 6 runs (116 atoms): 229 to 1,131 s each on 16 vCPUs (AMD EPYC, Intel Xeon).", "levels of the glass in our DFT code, once with HSE06 and twice with dielectric-dependent PBE0, 6 runs (116 atoms): 370 to 496 s each on 16 vCPUs (AMD EPYC).", "melt and quench of the insulator on the channel with PET-MAD, 10 runs (293 atoms): 762 to 4,343 s each on 16 vCPUs (AMD EPYC, Intel Xeon).", "r²SCAN relaxation of the stack in our DFT code, 10 runs (383 atoms): 339 to 1,789 s each on 16 vCPUs (AMD EPYC, Intel Xeon)."]}